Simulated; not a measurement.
{"formula": "BaSr2Zn4", "space_group": "Immm", "property": "orbital make-up of the electronic states", "method": {"name": "r²SCAN, with Löwdin's projections of the states", "program": "our DFT code", "known_error": "In our tests on 61 crystals, our DFT code and VASP agreed within 0.05 eV on a centre and 1 point on a share nine times in ten, but another choice of orbitals often changes a share by 10 to 60% of itself, and typically moves a centre by 0.1 eV, or by 0.3 for an early metal's d and 0.7 for a metal's p."}, "notes": ["Our DFT code projects the states on free atoms' orbitals, made orthogonal by Löwdin's method, and our own script averages over energy, so counts and shares are approximate.", "A shell's centre is the mean energy of the middle 80% of its filled states, over all its element's atoms, and its marks are the means around their 10% and 90% points. Its count includes its share of the bonds, so a formally empty shell has one too.", "In our tests against measurement (in arXiv:1505.05245 and arXiv:2007.11150), r²SCAN put the d states of Zn and Cd 1.6 to 3.2 eV too high.", "Energies are from the Fermi level, and states are counted down to −17 eV. A shell may have gaps between its marks, so its centre is a mean and needn't be a level. Weight in a distant band can pull a mark far out, and the centre too.", "Densities of states are of both spins, and are converged to about 5%, except beside narrow peaks and in dips. Those at the Fermi level are averaged over about 0.1 eV, so beside a steep edge they take in its tail.", "The empty d shells of Ba and Sr are projected on for the shares, and not for the counts.", "The d shells of Ba and Sr are wide enough to take in part of the neighbours' states, so their weight at the Fermi level can be too high.", "These states are calculated without spin–orbit coupling, which would split Ba 5p."], "caution": "Some of these results are doubtful; see the notes after them.", "values": {"filled_shells": {"Ba 5p": {"electrons_per_atom": 6.0, "centre_eV": -13.93, "lower_mark_eV": -14.0, "upper_mark_eV": -13.8}, "Zn 3d": {"electrons_per_atom": 10.0, "centre_eV": -7.38, "lower_mark_eV": -7.7, "upper_mark_eV": -7.1}}, "states_at_the_fermi_level_per_eV_per_atom": 0.83, "mean_states_per_eV_per_atom_in_ranges_from_the_fermi_level": {"−1.5 to 0 eV": 0.53, "−0.3 to 0 eV": 0.68, "0 to 0.3 eV": 1.0, "0 to 1.5 eV": 0.85}, "shares_at_the_fermi_level_percent": {"Sr 4d": 32, "Ba 5d": 24, "the rest": 43}, "states_at_the_fermi_level_per_eV_per_atom_of_its_element": {"Ba 5d": 1.41, "Sr 4d": 0.92, "Zn 3d": 0.005}}, "structure": {"cell": {"a": 4.557, "b": 4.603, "c": 20.099}, "sites": [["Ba", "2a", 0, 0, 0], ["Sr", "4j", 0.5, 0, 0.3152], ["Zn", "4i", 0, 0, 0.4329], ["Zn", "4j", 0.5, 0, 0.133]], "relaxed_in": "r²SCAN", "starting_structure": "a calculated one from the Alexandria database"}, "ground_state": {"method": "r²SCAN", "program": "our DFT code", "energy_above_hull_meV_per_atom": 24, "magnetic_order": "none"}, "notes_on_the_results": {"notes": ["Within 1.5 eV of the Fermi level the density of states, per eV and atom and averaged over about 0.1 eV, is highest (1.19) at +0.50 eV. It stays above half of that from −0.68 to +1.38 eV. Within 1.5 eV of the Fermi level it is lowest (0.36) at the lower end of that range.", "The rest of the states lies in shells that aren't named, such as most elements' outer s, or in no orbital, as between the atoms. At the Fermi level it is so large that the named shells are a poor description. Most metals' empty p shells aren't projected on, so their neighbours' counts and shares take in part of that weight."]}, "run_times": {"this_property": ["Our DFT code, r²SCAN single point with density of states, 2 runs (7 atoms, 8×8×8 k-mesh, 15×15×15 k-mesh for the density of states): 32 to 36 s each on 16 vCPUs (AMD EPYC).", "Of these, the runs added for the analysis of the shells (methods run: r²SCAN) used 9.6 vCPU-minutes.", "Of these, the runs added for the analysis of the Fermi level (methods run: r²SCAN) used 8.5 vCPU-minutes.", "A calculation may also rest on runs that weren't added for it."]}}